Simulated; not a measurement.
{"formula": "ZnGe2F6", "space_group": "C2/c", "property": "refractive index and optical absorption", "method": {"name": "r²SCAN+rVV10 by independent particles, moved to HSE06's gap, without excitons, local fields, phonons or spin–orbit coupling", "program": "dft", "known_error": "In our tests on 54 crystals with direct gaps over 1.2 eV, it missed the refractive index measured below the gap by 3% on average, while Abbe numbers were about a quarter too high, and absorption near the edge was often only half the measured."}, "notes": ["Local fields would lower the index and the absorption most for light polarised perpendicular to its chains.", "The onsets rest on HSE06's gap, which is too narrow in such halides, and leave out excitons, which lower a real edge and so take back part of that error. In our tests on five, that gap lay from 1.5 eV under the measured edge of absorption to 0.3 above it.", "Coordinates of k are in the reciprocal axes of the conventional cell.", "The remaining notes are on the crystal's structure and ground state.", "The gap of a halide in r²SCAN+rVV10 is typically 25 to 35% too narrow, by our tests."], "caution": "The crystal's structure or ground state is in some doubt; see the notes after the results.", "structure": {"cell": {"a": 10.577, "b": 12.151, "c": 5.927, "beta": 126.97}, "sites": [["Zn", "4e", 0, 0.054, 0.25], ["Ge", "8f", 0.1818, 0.3806, 0.1847], ["F", "8f", 0.1039, 0.0698, 0.6863], ["F", "8f", 0.1856, 0.1489, 0.4117], ["F", "8f", 0.1494, 0.5157, 0.2664]], "relaxed_in": "r²SCAN+rVV10", "starting_structure": "a calculated one from the Alexandria database"}, "values": {"refractive_index_at_long_wavelengths": 1.57, "electronic_permittivity": 2.46, "refractive_index_at_589_nm": 1.59, "refractive_index_at_589_nm_by_polarisation": {"along b": 1.58, "perpendicular to the ab plane": 1.59, "along a": 1.61}, "birefringence_at_long_wavelengths": 0.023, "birefringence_at_589_nm": 0.029, "abbe_number": 34, "onset_of_direct_absorption_at_1_per_μm_eV": 5.87, "onset_above_band_gap_eV": 0.37, "onset_of_direct_absorption_at_10_per_μm_eV": 5.97, "direct_absorption_at_589_nm_per_μm": 0, "efficiency_of_an_ideal_solar_cell_0.5_μm_thick_by_direct_absorption_percent": 0.0}, "ground_state": {"method": "r²SCAN+rVV10", "program": "dft", "energy_above_hull_meV_per_atom": 120, "magnetic_order": "none"}, "notes_on_the_results": {"notes": ["Every transition is moved up by 0.90 eV, which makes the least direct gap 5.50 eV, as in HSE06. That is also its band gap.", "The transition across r²SCAN+rVV10's least direct gap, at the zone-boundary point k = (0, 1, 0), is forbidden or nearly so: its Kane energy 2|p|²/m is under 0.01 eV. The first transition at that point whose mean Kane energy is 1 eV or more lies 0.38 eV higher.", "Direct absorption that is under 1 per μm, but can still matter in a thick piece, begins at the least direct gap of 5.50 eV.", "Some polarisation reaches 1 per μm at 5.86 eV, and at 5.98 eV all of them do, a spread of 0.12 eV. The first polarisation lies at 18° from c and the last at 62° from a, 83° apart.", "Up to 13 eV, the mean ε₂, smoothed, has peaks of 2.6 at 6.3 eV and 3.0 at 7.4 eV.", "The remaining notes are on the crystal's structure and ground state.", "The crystal's relaxation moved far from the starting structure."]}, "run_times": {"this_property": ["HSE06 single point with band energies (18 atoms, 24 k-points, bands at 5 k-points): 27 s on 16 vCPUs (AMD EPYC).", "r²SCAN+rVV10 single point with independent-particle optics, 2 runs (18 atoms, 60 k-points): 42 s (1 k-point for the optics, 38 empty bands) and 12 min (62 empty bands) on 4 vCPUs (AMD EPYC).", "Together these used 60 vCPU-minutes."]}}